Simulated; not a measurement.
{"material": "amorphous In₄₁Sn₃₀Mg₁₇Ge₁₂ oxide", "family": "amorphous oxide semiconductors", "design": {"base": "In", "second": "Mg", "second_percent": 17, "third": "Sn", "third_percent": 30, "fourth": "Ge", "fourth_percent": 12}, "nominal_atomic_percent": {"Ge": 4.57, "In": 15.62, "Mg": 6.48, "O": 61.9, "Sn": 11.43}, "method": "The learned potential PET-MAD-S 1.6 cooled 6 melts of about 102 atoms (starting temperature 3300 to 3700 K) at 74 to 81 K/ps, with its pressure corrected to DFT's, to 45% of their starting temperature, and then to 300 K in a few ps. r²SCAN+rVV10 then relaxed each glass's atoms and volume at 0 K. Springs kept the hot anions from pairing. So fast a quench leaves more disorder than a real glass has, and the composition may really crystallise or unmix. VASP then calculated the cells in r²SCAN+rVV10 at one k-point, without spin. A cell counts as relaxed if no force is over 0.15 eV/Å. A learned potential proposes how the ions follow a strain or a field, and directions in which it slides are pinned. That can leave one cell's modulus a fifth too high. The moduli are Voigt's averages, an upper bound. Neighbours are counted within 1.32 times the cation's usual distance to its three nearest anions, and their means are over the cations. The mean bond length averages each kind of bond's median. The formation energy is from the elements' crystals and molecules, whose runs had their own cutoff and k-meshes, with no correction. The electrons' responses are plain r²SCAN's. ε∞ is from our DFT code, by perturbation theory on a 3×3×3 mesh, with the cells as VASP had relaxed them. The ions' part of κ is VASP's, with Born charges from a finite field at one k-point. The spectrum is VASP's, of independent electrons on a 3×3×3 mesh, with the empty bands raised by HSE06's shift. Tauc's line is fitted where α is 30,000 to 200,000 per cm, and no gap is given where it ends well below the cells' lowest transitions. The index is at 633 nm, from our DFT code's ε∞, with that spectrum's dispersion.", "check_against_measurements": {"summary": "Against measurements on dense films and bulk glasses of oxides and oxynitrides, this method's mean error, and its root-mean-square error in a change, were: density 1% low and 5% (45 cases); Young's modulus 18% low and 21% (29 cases); index 1% high and 3% (34 cases); dielectric constant κ 3% low and 37% (76 cases); Tauc gap 13% low and 23% (31 cases, and 1 with no value). Over amorphous materials of all sorts, they were 1% high and 2% for 50 bond lengths, and 1% high and 13% for 53 coordination numbers. No formation energy or thermal conductivity was compared. Those cases had ε∞ from VASP's finite field at one k-point, so the index and κ with our DFT code's ε∞ haven't been compared with measurements.", "properties": {"density": {"bar": "met", "least_change_taken_as_resolved": "12%"}, "Young's modulus": {"bar": "missed, with an error in a change of 21% (23% among films), against a bar of 11% and 64% for predicting no change", "least_change_taken_as_resolved": "26%"}, "refractive index": {"bar": "missed, with an error in a change of 4.1% among films, against a bar of 3.5% and 19% for predicting no change", "least_change_taken_as_resolved": "7%"}, "dielectric constant κ": {"bar": "missed, with an error in a change of 37% (45% among films), against a bar of 15% and 90% for predicting no change", "least_change_taken_as_resolved": "57%"}, "mean bond length": {"bar": "missed, with an error in a change of 2.7% among films, against a bar of 2% and 22% for predicting no change", "least_change_taken_as_resolved": "4%"}, "mean coordination number": {"bar": "missed, with an error in a change of 13% (15% among films), against a bar of 10% and 69% for predicting no change", "least_change_taken_as_resolved": "17%"}}}, "density_g_per_cm3": {"mean": 6.068, "standard_error": 0.035, "cells": 6}, "youngs_modulus_gpa": {"mean": 110.966, "standard_error": 3.377, "cells": 6}, "refractive_index": {"mean": 2.054, "standard_error": 0.009, "cells": 4}, "static_dielectric_constant": {"mean": 15.506, "standard_error": 0.882, "cells": 4}, "mean_coordination": {"mean": 5.506, "standard_error": 0.023, "cells": 6}, "mean_bond_length_angstrom": {"mean": 2.074, "standard_error": 0.002, "cells": 6}, "formation_energy_ev_per_atom": {"mean": -1.921, "standard_error": 0.012, "cells": 6}, "reuss_lower_bound_on_youngs_modulus_gpa": 100.222, "neighbours": {"Ge": {"O": {"number": 4.571, "median_distance_angstrom": 1.803}}, "In": {"O": {"number": 5.75, "median_distance_angstrom": 2.159}}, "Mg": {"O": {"number": 5.205, "median_distance_angstrom": 2.052}}, "O": {"Ge": {"number": 0.338, "median_distance_angstrom": 1.803}, "In": {"number": 1.456, "median_distance_angstrom": 2.159}, "Mg": {"number": 0.536, "median_distance_angstrom": 2.052}, "Sn": {"number": 1.055, "median_distance_angstrom": 2.055}}, "Sn": {"O": {"number": 5.714, "median_distance_angstrom": 2.055}}}, "notes_on_the_results": {"remarks": ["HSE06's highest filled and lowest empty levels at Γ, which may be a defect's, lie 2.56, 2.69, 2.33, 2.60 eV apart in the cells. It puts the six levels on each side of the gap 1.13 eV further apart, on average, than r²SCAN does.", "No Tauc gap is given, since the fitted line ends below the cells' lowest transitions.", "The cells' own indices are 2.073, 2.064, 2.045, 2.033, and those cells' mean density is 6.065 g/cm³."]}, "run_times": ["r²SCAN response to a field in our DFT code, 4 runs (100 to 103 atoms): 27 to 33 s each on one H100."]}